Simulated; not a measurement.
{"series": "Wet etching of Si(OPO(OH)₂)(OH)₂–NHSiH₃, with 3 further water molecules", "what_changes": "the etchant", "about": "These values are gathered from the members' own records, and the series may have further members that aren't given here. A pair of members is compared in the methods that have both. The methods disagree on it if two put it in opposite orders, each by more than any stated margin, and it's otherwise too close to tell if one is within that margin. Signs are counted likewise. A percentage is null where the mean size is within the margin. Agreement between methods doesn't show that they're right.", "quantities": [{"quantity": "the free-energy barrier at 25 °C, in kJ/mol, as the largest rise from the separate reactants, their complex or an intermediate", "methods_and_checks": ["Each cluster is a free molecule, whose name gives the bond that breaks after a dash, or as atoms 1 and 2 of its SMILES, and one step's rate isn't a film's etch rate. The functionals' values are def2-TZVPD single points by PySCF 2.15.1, in SMD water unless another continuum is named, on B3LYP-D4's structures, which a learned potential proposed, and with B3LYP-D4's vibrations. Any CCSD(T) is Psi4 1.11's DLPNO, with MP2's correction to the basis limit and ωB97M-V's solvation. The separate reactants are the cluster alone, and the etchant with its waters, each at 1 mol/L but for water, which is pure. Every method's barrier is along the path whose top is the lowest found by ωB97M-V, though it may start from a minimum beside that path, and every method's highest free energy is on that same path, which needn't be the lowest by the other methods. These calculations missed their check against measurements. ωB97M-V's barriers are 13 kJ/mol (17%) off on average for molecules in water, and order 49 of 53 clearly different pairs rightly, but its differences are about as far off as the measured ones are large. Against films' etch rates it's 27 kJ/mol (30%) off for Si, Ge and their compounds, and 44 (54%) too low for metals' oxides. It orders only 24 of 35 clear pairs of films rightly, and wrongly makes nitride faster than silica in dilute HF, and Ge slower than Si in H₂O₂.", {"for": ["OH⁻", "H₃O⁺ (hydrolysis)", "water, helped by H₃PO₄", "water, helped by NH₃", "OH⁻ with N(CH₃)₄⁺"], "about": "Water's own path also runs in such a bath, so a barrier above water's doesn't mean that this etchant slows the step."}, {"for": ["two HF", "HF with H₃O⁺", "F⁻ with NH₄⁺", "HF₂⁻ with NH₄⁺", "HF with HCl", "H₃PO₄ with H₃O⁺", "OH⁻ with N(CH₃)₄⁺"], "about": "The etchant's parts start together, and the cost of bringing them together from a dilute bath is left out."}], "members": [{"member": "water", "note": "Associative.", "ωB97M-V": 32.7, "PBE0-D3(BJ)": 40.3, "r²SCAN-D4": 35.3, "LC-ωPBE-D3(BJ)": 35.3, "ωB97M-V in C-PCM": 34.7}, {"member": "OH⁻", "note": "Associative.", "ωB97M-V": 57.6, "PBE0-D3(BJ)": 62.4, "r²SCAN-D4": 58.6, "LC-ωPBE-D3(BJ)": 54.2, "ωB97M-V in C-PCM": 72.9}, {"member": "H₃O⁺ (hydrolysis)", "note": "Associative.", "ωB97M-V": 22.9, "PBE0-D3(BJ)": 20.8, "r²SCAN-D4": 18.9, "LC-ωPBE-D3(BJ)": 23.6, "ωB97M-V in C-PCM": 26.3}, {"member": "HF", "note": "Associative.", "ωB97M-V": 23.5, "PBE0-D3(BJ)": 32.5, "r²SCAN-D4": 29.8, "LC-ωPBE-D3(BJ)": 27.8}, {"member": "F⁻", "note": "Associative.", "ωB97M-V": 37.9, "r²SCAN-D4": 30.3, "LC-ωPBE-D3(BJ)": 33.0}, {"member": "HF₂⁻", "note": "Associative.", "ωB97M-V": 31.8, "PBE0-D3(BJ)": 31.8, "r²SCAN-D4": 28.4, "LC-ωPBE-D3(BJ)": 26.7, "ωB97M-V in C-PCM": 44.2}, {"member": "two HF", "note": "Associative. Its zero leaves out the coming together of HF and HF from a dilute bath, whose free energy is +4 kJ/mol by ωB97M-V at 1 mol/L, from three waters round each.", "ωB97M-V": 29.3, "ωB97M-V in C-PCM": 33.3}, {"member": "H₂F₃⁻", "note": "Associative.", "ωB97M-V": 17.4, "PBE0-D3(BJ)": 28.4, "r²SCAN-D4": 22.6, "LC-ωPBE-D3(BJ)": 22.7, "ωB97M-V in C-PCM": 17.5}, {"member": "HF with H₃O⁺", "note": "Associative. Its zero leaves out the coming together of HF and H₃O⁺ from a dilute bath, whose free energy is +21 kJ/mol by ωB97M-V at 1 mol/L, from three waters round each.", "ωB97M-V": 15.8, "PBE0-D3(BJ)": 17.6, "r²SCAN-D4": 14.9, "LC-ωPBE-D3(BJ)": 21.7, "ωB97M-V in C-PCM": 17.7}, {"member": "F⁻ with NH₄⁺", "note": "Associative. Its zero leaves out the coming together of F⁻ and NH₄⁺ from a dilute bath, whose free energy is −6 kJ/mol by ωB97M-V at 1 mol/L, from three waters round each. Its record lists a doubt.", "ωB97M-V": 37.1, "PBE0-D3(BJ)": 42.9, "r²SCAN-D4": 33.6, "LC-ωPBE-D3(BJ)": 38.5, "ωB97M-V in C-PCM": 46.3}, {"member": "HF₂⁻ with NH₄⁺", "note": "Associative. Its zero leaves out the coming together of HF₂⁻ and NH₄⁺ from a dilute bath, whose free energy is +11 kJ/mol by ωB97M-V at 1 mol/L, from three waters round each.", "ωB97M-V": 19.6, "PBE0-D3(BJ)": 21.9, "r²SCAN-D4": 18.1, "LC-ωPBE-D3(BJ)": 18.0, "ωB97M-V in C-PCM": 29.0}, {"member": "HF with HCl", "note": "Associative. Its zero leaves out the coming together of Cl⁻, H₃O⁺ and HF from a dilute bath, whose free energy is +45 kJ/mol by ωB97M-V at 1 mol/L, from three waters round each.", "ωB97M-V": 19.2, "PBE0-D3(BJ)": 22.3, "r²SCAN-D4": 19.4, "LC-ωPBE-D3(BJ)": 25.1, "ωB97M-V in C-PCM": 19.8}, {"member": "H₃PO₄", "note": "Associative.", "ωB97M-V": 33.0, "r²SCAN-D4": 25.4, "LC-ωPBE-D3(BJ)": 34.5, "ωB97M-V in C-PCM": 49.2}, {"member": "H₂PO₄⁻", "note": "Associative.", "ωB97M-V": 34.5, "PBE0-D3(BJ)": 39.0, "r²SCAN-D4": 36.5, "LC-ωPBE-D3(BJ)": 35.7, "ωB97M-V in C-PCM": 39.6}, {"member": "H₃PO₄ with H₃O⁺", "note": "Associative. Its zero leaves out the coming together of H₃PO₄ and H₃O⁺ from a dilute bath, whose free energy is +10 kJ/mol by ωB97M-V at 1 mol/L, from three waters round each.", "ωB97M-V": 28.6, "PBE0-D3(BJ)": 27.9, "r²SCAN-D4": 25.5, "LC-ωPBE-D3(BJ)": 31.2, "ωB97M-V in C-PCM": 41.9}, {"member": "water, helped by H₃PO₄", "note": "Associative.", "ωB97M-V": 16.8, "PBE0-D3(BJ)": 26.4, "r²SCAN-D4": 21.7, "LC-ωPBE-D3(BJ)": 20.9, "ωB97M-V in C-PCM": 23.6}, {"member": "water, helped by NH₃", "note": "Associative.", "ωB97M-V": 53.1, "PBE0-D3(BJ)": 57.0, "r²SCAN-D4": 53.9, "LC-ωPBE-D3(BJ)": 51.1, "ωB97M-V in C-PCM": 62.8}, {"member": "OH⁻ with N(CH₃)₄⁺", "note": "Associative. Its zero leaves out the coming together of C₄H₁₂N⁺ and OH⁻ from a dilute bath, whose free energy is +6 kJ/mol by ωB97M-V at 1 mol/L, from three waters round each.", "ωB97M-V": 60.5, "PBE0-D3(BJ)": 65.1, "r²SCAN-D4": 60.0, "LC-ωPBE-D3(BJ)": 59.7}, {"member": "HO₂⁻, keeping its O–O bond", "note": "Associative.", "ωB97M-V": 56.1, "PBE0-D3(BJ)": 57.7, "r²SCAN-D4": 44.9, "LC-ωPBE-D3(BJ)": 51.7, "ωB97M-V in C-PCM": 69.5}]}, {"quantity": "the path's highest free energy above the separate reactants at 25 °C, in kJ/mol", "methods_and_checks": ["Each cluster is a free molecule, whose name gives the bond that breaks after a dash, or as atoms 1 and 2 of its SMILES, and one step's rate isn't a film's etch rate. The functionals' values are def2-TZVPD single points by PySCF 2.15.1, in SMD water unless another continuum is named, on B3LYP-D4's structures, which a learned potential proposed, and with B3LYP-D4's vibrations. Any CCSD(T) is Psi4 1.11's DLPNO, with MP2's correction to the basis limit and ωB97M-V's solvation. The separate reactants are the cluster alone, and the etchant with its waters, each at 1 mol/L but for water, which is pure. Every method's barrier is along the path whose top is the lowest found by ωB97M-V, though it may start from a minimum beside that path, and every method's highest free energy is on that same path, which needn't be the lowest by the other methods. These calculations missed their check against measurements. ωB97M-V's barriers are 13 kJ/mol (17%) off on average for molecules in water, and order 49 of 53 clearly different pairs rightly, but its differences are about as far off as the measured ones are large. Against films' etch rates it's 27 kJ/mol (30%) off for Si, Ge and their compounds, and 44 (54%) too low for metals' oxides. It orders only 24 of 35 clear pairs of films rightly, and wrongly makes nitride faster than silica in dilute HF, and Ge slower than Si in H₂O₂.", {"for": ["OH⁻", "H₃O⁺ (hydrolysis)", "water, helped by H₃PO₄", "water, helped by NH₃", "OH⁻ with N(CH₃)₄⁺"], "about": "Water's own path also runs in such a bath, so a barrier above water's doesn't mean that this etchant slows the step."}, {"for": ["two HF", "HF with H₃O⁺", "F⁻ with NH₄⁺", "HF₂⁻ with NH₄⁺", "HF with HCl", "H₃PO₄ with H₃O⁺", "OH⁻ with N(CH₃)₄⁺"], "about": "The etchant's parts start together, and the cost of bringing them together from a dilute bath is left out."}], "members": [{"member": "water", "ωB97M-V": 9.5, "PBE0-D3(BJ)": 6.2, "r²SCAN-D4": 0.4, "LC-ωPBE-D3(BJ)": 8.7, "ωB97M-V in C-PCM": 14.5}, {"member": "OH⁻", "ωB97M-V": -34.1, "PBE0-D3(BJ)": -33.2, "r²SCAN-D4": -39.2, "LC-ωPBE-D3(BJ)": -32.7, "ωB97M-V in C-PCM": -24.0}, {"member": "H₃O⁺ (hydrolysis)", "ωB97M-V": 22.9, "PBE0-D3(BJ)": 20.8, "r²SCAN-D4": 18.9, "LC-ωPBE-D3(BJ)": 23.6, "ωB97M-V in C-PCM": 26.3}, {"member": "HF", "ωB97M-V": 14.5, "PBE0-D3(BJ)": 11.3, "LC-ωPBE-D3(BJ)": 14.0, "ωB97M-V in C-PCM": 13.3}, {"member": "F⁻", "ωB97M-V": -0.8, "PBE0-D3(BJ)": -4.7, "r²SCAN-D4": -14.1, "LC-ωPBE-D3(BJ)": 2.3}, {"member": "HF₂⁻", "ωB97M-V": 9.1, "PBE0-D3(BJ)": 5.8, "r²SCAN-D4": -2.5, "LC-ωPBE-D3(BJ)": 13.6, "ωB97M-V in C-PCM": 9.5}, {"member": "two HF", "ωB97M-V": 24.2, "ωB97M-V in C-PCM": 33.3}, {"member": "H₂F₃⁻", "ωB97M-V": 5.8, "PBE0-D3(BJ)": 2.8, "r²SCAN-D4": -11.6, "LC-ωPBE-D3(BJ)": 8.6, "ωB97M-V in C-PCM": 12.6}, {"member": "HF with H₃O⁺", "ωB97M-V": 3.0, "PBE0-D3(BJ)": 4.4, "r²SCAN-D4": 0.0, "LC-ωPBE-D3(BJ)": 7.2, "ωB97M-V in C-PCM": 0.9}, {"member": "F⁻ with NH₄⁺", "ωB97M-V": 21.0, "PBE0-D3(BJ)": 15.6, "r²SCAN-D4": 7.6, "LC-ωPBE-D3(BJ)": 23.7, "ωB97M-V in C-PCM": 21.0}, {"member": "HF₂⁻ with NH₄⁺", "ωB97M-V": 19.6, "PBE0-D3(BJ)": 10.4, "r²SCAN-D4": 0.6, "LC-ωPBE-D3(BJ)": 15.9, "ωB97M-V in C-PCM": 29.0}, {"member": "HF with HCl", "ωB97M-V": -8.6, "PBE0-D3(BJ)": -11.1, "r²SCAN-D4": -13.5, "LC-ωPBE-D3(BJ)": -8.5, "ωB97M-V in C-PCM": -12.6}, {"member": "H₃PO₄", "ωB97M-V": 7.7, "PBE0-D3(BJ)": -2.2, "r²SCAN-D4": -6.6, "LC-ωPBE-D3(BJ)": 3.2, "ωB97M-V in C-PCM": 13.7}, {"member": "H₂PO₄⁻", "ωB97M-V": -2.3, "PBE0-D3(BJ)": -7.4, "r²SCAN-D4": -11.1, "LC-ωPBE-D3(BJ)": -5.6, "ωB97M-V in C-PCM": -3.4}, {"member": "H₃PO₄ with H₃O⁺", "ωB97M-V": 19.3, "PBE0-D3(BJ)": 8.0, "r²SCAN-D4": 7.1, "LC-ωPBE-D3(BJ)": 18.0, "ωB97M-V in C-PCM": 41.9}, {"member": "water, helped by H₃PO₄", "ωB97M-V": 16.8, "PBE0-D3(BJ)": 9.1, "r²SCAN-D4": 5.8, "LC-ωPBE-D3(BJ)": 13.1, "ωB97M-V in C-PCM": 23.6}, {"member": "water, helped by NH₃", "ωB97M-V": -3.0, "PBE0-D3(BJ)": -10.1, "r²SCAN-D4": -15.1, "LC-ωPBE-D3(BJ)": -9.5, "ωB97M-V in C-PCM": 16.6}, {"member": "OH⁻ with N(CH₃)₄⁺", "ωB97M-V": -35.1, "PBE0-D3(BJ)": -35.6, "r²SCAN-D4": -39.6, "LC-ωPBE-D3(BJ)": -34.3}, {"member": "HO₂⁻, keeping its O–O bond", "ωB97M-V": -21.0, "PBE0-D3(BJ)": -27.5, "r²SCAN-D4": -40.5, "LC-ωPBE-D3(BJ)": -22.8, "ωB97M-V in C-PCM": -15.6}]}, {"quantity": "the free energy of the whole reaction with the neutral reagent, between separate molecules with no explicit water at 25 °C, in kJ/mol", "methods_and_checks": ["Each cluster is a free molecule, whose name gives the bond that breaks after a dash, or as atoms 1 and 2 of its SMILES, and one step's rate isn't a film's etch rate. The functionals' values are def2-TZVPD single points by PySCF 2.15.1, in SMD water unless another continuum is named, on B3LYP-D4's structures, which a learned potential proposed, and with B3LYP-D4's vibrations. Any CCSD(T) is Psi4 1.11's DLPNO, with MP2's correction to the basis limit and ωB97M-V's solvation. The separate reactants are the cluster alone, and the etchant with its waters, each at 1 mol/L but for water, which is pure.", "Against eight measured equilibria, ωB97M-V's net reactions are 28 kJ/mol (109%) too favourable for the four in which HF replaces a borate's OH, and 6 (47%) off on average for the rest.", {"for": ["HF"], "about": "Against the NBS tables (Wagman et al., J. Phys. Chem. Ref. Data 11, Suppl. 2, 1982), ωB97M-V in SMD hydrates a lone HF 14 kJ/mol (43%) too weakly, and a water 4 kJ/mol (16%) too strongly, which by itself makes the side with HF too high."}], "members": [{"member": "water", "ωB97M-V": -34.3, "PBE0-D3(BJ)": -31.5, "r²SCAN-D4": -37.9, "LC-ωPBE-D3(BJ)": -29.1, "CCSD(T)": -34.0, "ωB97M-V in C-PCM": -39.6}, {"member": "HF", "ωB97M-V": -62.4, "PBE0-D3(BJ)": -58.3, "r²SCAN-D4": -68.1, "LC-ωPBE-D3(BJ)": -56.4, "CCSD(T)": -63.2, "ωB97M-V in C-PCM": -62.5}, {"member": "H₃PO₄", "ωB97M-V": -43.0, "PBE0-D3(BJ)": -44.7, "r²SCAN-D4": -48.9, "LC-ωPBE-D3(BJ)": -42.9, "CCSD(T)": -42.6, "ωB97M-V in C-PCM": -52.1}], "agreement": {"margin": 4.0, "all methods": {"on_each_member's_sign": {"agree": 3, "disagree": 0}, "on_each_pair's_order": {"agree": 3, "disagree": 0}}, "PBE0-D3(BJ) against ωB97M-V": {"on_each_member's_sign": {"agree": 3, "disagree": 0}, "on_each_pair's_order": {"agree": 3, "disagree": 0}, "mean_difference": 1.73, "mean_absolute_difference_as_percent_of_the_mean_size": 6.2, "mean_absolute_difference_in_changes_between_members_as_percent_of_their_mean_size": 20.6}, "r²SCAN-D4 against ωB97M-V": {"on_each_member's_sign": {"agree": 3, "disagree": 0}, "on_each_pair's_order": {"agree": 3, "disagree": 0}, "mean_difference": -5.07, "mean_absolute_difference_as_percent_of_the_mean_size": 10.9, "mean_absolute_difference_in_changes_between_members_as_percent_of_their_mean_size": 8.2}, "LC-ωPBE-D3(BJ) against ωB97M-V": {"on_each_member's_sign": {"agree": 3, "disagree": 0}, "on_each_pair's_order": {"agree": 3, "disagree": 0}, "mean_difference": 3.77, "mean_absolute_difference_as_percent_of_the_mean_size": 8.1, "mean_absolute_difference_in_changes_between_members_as_percent_of_their_mean_size": 21.0}, "CCSD(T) against ωB97M-V": {"on_each_member's_sign": {"agree": 3, "disagree": 0}, "on_each_pair's_order": {"agree": 3, "disagree": 0}, "mean_difference": -0.0333, "mean_absolute_difference_as_percent_of_the_mean_size": 1.1, "mean_absolute_difference_in_changes_between_members_as_percent_of_their_mean_size": 4.3}, "ωB97M-V in C-PCM against ωB97M-V": {"on_each_member's_sign": {"agree": 3, "disagree": 0}, "on_each_pair's_order": {"agree": 3, "disagree": 0}, "mean_difference": -4.83, "mean_absolute_difference_as_percent_of_the_mean_size": 10.4, "mean_absolute_difference_in_changes_between_members_as_percent_of_their_mean_size": 32.0}}}]}